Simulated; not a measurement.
{"formula": "Sc4Pt3Ag", "space_group": "R-3m", "property": "electric field gradients and quadrupole couplings", "method": {"name": "r²SCAN", "program": "dft", "known_error": "In our tests on 74 crystals, 83 quadrupole couplings of various elements lay typically 10% from the measured ones, and within 25% four times in five, though small ones can be far off."}, "notes": ["Spin–orbit coupling is left out, which can move the gradients at and beside Pt. In our tests it moved some heavy elements' by next to nothing, and Bi's in Bi₂Se₃ by over half."], "caution": "Some of these results are doubtful; see the notes after them.", "structure": {"cell": {"a": 4.679, "c": 22.976}, "sites": [["Sc", "6c", 0, 0, 0.1222], ["Sc", "6c", 0, 0, 0.3722], ["Pt", "3a", 0, 0, 0], ["Pt", "6c", 0, 0, 0.2472], ["Ag", "3b", 0, 0, 0.5]], "relaxed_in": "r²SCAN", "starting_structure": "a calculated one from the Alexandria database"}, "values": {"sites": null}, "ground_state": {"method": "r²SCAN", "program": "dft", "energy_above_hull_meV_per_atom": 5, "magnetic_order": "none"}, "notes_on_the_results": {"notes": ["The gradients are for atoms at rest. Vzz is the tensor's principal value of largest size, in 10²¹ V/m², and η its asymmetry. A site's number counts its element's sites in the structure's order. None is given as a value, since a gradient at Pt didn't settle.", "At Pt1, Vzz = +2.39 along c (towards a neighbouring Sc) and η = 0.", "The gradient at Pt2 didn't settle, since its Vzz of about −0.02 changes by 0.05 on a coarser mesh of k-points.", "By Löwdin's projections, Pt1's d orbitals hold 9.03 electrons, and dxy + dx²−y² − (dxz + dyz)/2 − dz² is 0.00, with z along the axis of Vzz. These counts move charge from anions to cations, so they compare only between sites with like neighbours, and to about 0.03 electron. A positive imbalance makes Vzz more positive, but uneven p orbitals, which aren't counted, often outweigh it.", "Vzz at other sites: Sc1 −0.87, Sc2 +0.92, Ag −1.21.", "At another element's site that isn't called unsure, a coarser mesh of k-points may change the gradient by up to a quarter, or by 0.04 × 10²¹ V/m² where it is small."]}, "run_times": {"this_property": ["r²SCAN single point with electric field gradients (8 atoms, 2,916 k-points, 800 eV cutoff): 34 s on 16 vCPUs (AMD EPYC).", "r²SCAN single point with electric field gradients (8 atoms, 1,372 k-points, 800 eV cutoff): 63 s on 4 vCPUs (AMD EPYC).", "r²SCAN single point (8 atoms, 784 k-points): 28 s on 4 vCPUs (AMD EPYC).", "Together these used 15 vCPU-minutes."]}}